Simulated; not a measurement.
{"formula": "La3ONS2", "space_group": "C2/m", "property": "point defect", "of": {"defect": "C on O's site"}, "method": {"name": "HSE06 supercell at one k-point, with the atoms held where r²SCAN left them after a search in PBEsol, and corrected for its size", "program": "VASP 6.6.1, with our DFT code for the band gap and the permittivities, and pydefect 0.10.1 for the correction"}, "notes": ["Charges from +4 to −2 were calculated, in a supercell of 56 atoms whose images lie 10.0 Å apart. There, at one mean-value k-point, away from Γ, VASP relaxed 28 defect structures with PBEsol, and then, with r²SCAN, the best at each charge that the defect held. A relaxation stops, often at its first step in the second functional, once it is predicted to gain under 4 meV more in the first or 8 meV in the second, and that gain is counted. One that runs out of steps may have up to 50 meV left. The size correction (after Kumagai and Oba) uses a static permittivity of 15.0 to 19.7 by axis.", "The remaining notes are on the crystal's structure and ground state.", "The gap in r²SCAN is typically 20 to 30% too narrow, by our tests."], "caution": "Some of these results are doubtful; see the notes after them.", "values": {"host_band_gap_eV": 2.93, "stable_charges": null, "transition_levels": [{"charges": "+4/+2", "above_valence_band_eV": 1.82, "below_conduction_band_eV": 1.1}, {"charges": "+2/+1", "above_valence_band_eV": 2.29, "below_conduction_band_eV": 0.64}, {"charges": "+1/-2", "above_valence_band_eV": null, "below_conduction_band_eV": null}]}, "structure": {"cell": {"a": 15.88, "b": 4.091, "c": 10.07, "beta": 97.78}, "sites": [["La", "4i", 0.0447, 0, 0.2696], ["La", "4i", 0.2014, 0, 0.6706], ["La", "4i", 0.3854, 0, 0.0481], ["O", "4i", 0.4663, 0, 0.8565], ["N", "4i", 0.1013, 0, 0.8105], ["S", "4i", 0.2108, 0, 0.1552], ["S", "4i", 0.369, 0, 0.5235]], "relaxed_in": "r²SCAN", "starting_structure": "a calculated one, made by putting other elements into a structure from the Materials Project or the Crystallography Open Database and relaxing it with the learned potential PET-OMat"}, "ground_state": {"method": "r²SCAN", "program": "our DFT code", "energy_above_hull_meV_per_atom": 4, "magnetic_order": "none"}, "notes_on_the_results": {"notes": ["VASP then ran HSE06 on seven of the defect's structures and on the perfect cell, with the atoms held. Those are the states that were stable in r²SCAN or might become so, and the hybrid hasn't tested any other charge. The valence-band top is the perfect cell's highest level, moved by r²SCAN's step from its k-point to the true top, and the gap of 2.9 eV is HSE06's by our DFT code.", "As the Fermi level rises through the gap, the defect's charge seems to go from +4 to +2, then +1, then −2. (+4/+2) lies 1.82 eV above the valence-band top and 1.10 eV below the conduction-band bottom. It takes more than one electron at once (negative U), and there the charge +3 lies 0.24 eV higher. (+2/+1) lies 2.29 eV above the valence-band top and 0.64 eV below the conduction-band bottom. (+1/−2) isn't settled: at a charge of 0, a further electron may well be held like the one before it, but this method can't show by how much. Whatever that state's energy, the charges +1 and −1 cross 2.39 eV above the valence-band top and 0.53 eV below the conduction-band bottom, so the donor level is at least that deep. The charge of −2 may not be stable at all, since the state at a charge of 0 may lie lower.", "Counting from the valence-band top, the study from r²SCAN's energies, in the same gap, has (+4/+2) at 1.70 eV; (+2/+1) at 2.20 eV; (+1/−1) at 2.30 eV; (−1/−2) at 2.31 eV.", "At a charge of −2, it has 4 La at 2.36 to 2.41 Å, where O had 4 La at 2.40 to 2.46 Å. At a charge of +1, with one unpaired electron and 61% of the atoms' spin on one C, one La and one N, it has 1 N at 1.35 Å and 2 La at 2.43 Å, where O had 4 La at 2.40 to 2.46 Å (of which 2 La are now 2.88 to 3.09 Å away), and lies 1.0 Å off the site, and one N atom has moved 0.8 Å towards the defect's site. At a charge of +2, it has 1 N at 1.28 Å and 2 La at 2.45 to 2.48 Å, where O had 4 La at 2.40 to 2.46 Å (of which 2 La are now 2.94 to 3.25 Å away), and lies 1.0 Å off the site, and one N atom has moved 0.8 Å towards the defect's site. At a charge of +4, it has 2 N at 1.36 Å, where O had 4 La at 2.40 to 2.46 Å (of which 4 La are now 2.64 to 4.17 Å away), and lies 1.7 Å off the site, and 2 N atoms have moved 0.9 Å towards the defect's site.", "Much of the conduction-band bottom lies on La, whose 4f levels r²SCAN misplaces, so the defect's levels are less sure than usual. Not every starting structure settled in the search for a distortion that traps an electron at a charge of +2, so a lower state at a charge of +1 may have been missed.", "These further numbers aren't settled. By HSE06's own states, at +4, +3, +2, +1, 0, −1 and −2, (+1/−2) lies 0.56 eV below the conduction-band bottom, and (+1/0) lies 0.12 eV inside the conduction band.", "No charge more positive than +4 was calculated, though it may reach one, so a level may be missing. Only the nearest neighbours are listed, so longer bonds may be left out.", "HSE06 often makes so wide a gap too narrow, by a few tenths of an eV or, in the widest, by over 2 eV, so levels may lie further from one edge or both than is given, and one just inside the true gap may be missed."], "on_the_method": {"known_error": "Only two deep acceptors' levels were checked, which were 0.06 and 0.13 eV deeper than measured."}}, "run_times": {"this_property": ["Our DFT code, r²SCAN single point (14 atoms, 36 k-points): 15 s on 4 vCPUs (Intel Xeon).", "Our DFT code, HSE06 single point with band energies (14 atoms, 36 k-points, bands at 3 k-points): 3.4 min on 16 vCPUs (Intel Xeon).", "Our DFT code, r²SCAN single point with band energies (14 atoms, 60 k-points, bands at 4 k-points): 25 s on 4 vCPUs (Intel Xeon).", "Our DFT code, r²SCAN DFPT Γ-point phonons, permittivity and Born charges with their ground state (14 atoms, 60 k-points, further k-points of its own for the field's response): 52 s on 16 vCPUs (AMD EPYC).", "pydefect, finite-size charge corrections, 42 runs: 2 to 4 s each on 4 vCPUs, summing to 1.7 min.", "Its runs, timed or not, include those on the perfect crystal, and the semilocal search for the defect's structures."]}}